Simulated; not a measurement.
{"molecule": "Al(NH2)3", "what": "How triamidoaluminium ionises, takes up an electron and breaks into ions, in the gas", "formula": "H6AlN3", "ligands": {"NH2": "amido"}, "about": "Each species is calculated as one molecule in vacuum, in its lowest form found. Molecules are chosen to fill series, and some have never been made.", "series": ["The ions of M(NH2)3, in the gas", "The ions of Al(NH2)2X, in the gas", "The ions of AlX3, in the gas", "The ions of AlH₃₋ₙ(NH2)ₙ, in the gas", "The ions of AlMe₃₋ₙ(NH2)ₙ, in the gas", "The ions of AlF₃₋ₙ(NH2)ₙ, in the gas", "The ions of AlCl₃₋ₙ(NH2)ₙ, in the gas", "The ions of Al(NH2)ₙ, in the gas", "Ions by the loss of NH2 from M(NH2)3, in the gas", "Ions by the loss of NH2 from Al(NH2)2X, in the gas", "Ions by the loss of X from Al(NH2)2X, in the gas", "Ions by the loss of X from AlX3, in the gas", "Ions by the loss of NH2 from AlH₃₋ₙ(NH2)ₙ, in the gas", "Ions by the loss of NH2 from AlMe₃₋ₙ(NH2)ₙ, in the gas", "Ions by the loss of NH2 from AlF₃₋ₙ(NH2)ₙ, in the gas", "Ions by the loss of NH2 from AlCl₃₋ₙ(NH2)ₙ, in the gas", "Ions by the loss of NH2 from Al(NH2)ₙ, in the gas"], "method": {"program": "PySCF 2.15.1, with density fitting. Our own code converges most of its orbitals, by direct minimisation, moves the atoms, and does some of its sums in a faster order.", "structures": "Relaxed in ωB97X-D3(BJ) and def2-TZVP (def2-SVP on C and H past 12 atoms), with core potentials beyond Kr, and with diffuse s and p functions for an anion. Differences of its forces gave the harmonic vibrations. Hirshfeld's charges and spins rest on spherical, spin-restricted Hartree–Fock atoms in their ground configurations, with fractional fillings.", "search": "A neutral's shapes, conformers and spins were searched with the learned potential OrbMol-v2, and then with DFT. Each ion was relaxed in its likely spins, first in def2-SVP, from the neutral's structure, from forms that the potential proposed and, with up to 8 atoms, from stretched and bent ones. It's the lowest form that any start reached, even if its bonds changed. Other isomers weren't searched for, and may lie lower.", "energies": "Differences of single points on those structures, with all electrons and scalar relativity (X2C), in x2c-TZVPPall with diffuse s, p and d functions (on H, x2c-TZVPall with a diffuse s). Each electronic state is the lowest found in ωB97X-D3(BJ), and the other methods start from it. Open shells are unrestricted, and so is a singlet where that was found to lower it. The main method is ωB97M-V, whose VV10 term is added after convergence, and B2GP-PLYP is a double hybrid. Each species has the spin that is lowest in ωB97M-V, unless all three other functionals put another lower. PBE0, and r²SCAN more so, tend to spread a hole or an extra electron too widely, which makes such ions too stable. An anion counts only if it holds its electron, in ωB97M-V and at its own structure, since the energy of one that doesn't depends on the basis.", "CCSD(T)": "On BHandHLYP's determinant of the same state, in x2c-QZVPPall with diffuse s to f functions (on H, x2c-TZVPPall with diffuse s and p). The empty orbitals are cut to the natural ones with fillings over about 10⁻⁴, and MP2 adds the rest. The valence is correlated, with the outer core of groups 1 to 12 and the filled d shell of groups 13 and 14. It isn't extrapolated to a complete basis.", "shared_terms": "Every method's value includes the same spin–orbit shift, from two-component X2C with Boettger's screening, in a split-valence basis, with 30% exact and 70% non-collinear Slater exchange, whose spin part is scaled where a transition metal's spin would otherwise change. In tests that scaling itself lowered a state by up to 0.14 eV (2% of an ionisation energy), and which states had it isn't recorded. The shift can also miss much of a degenerate level's lowering, which matters most in small radicals of heavy metals. Adiabatic values and thresholds are for 0 K, with the same unscaled zero-point energies. Vertical ones have none. An affinity is positive where the anion lies below the neutral.", "neutrals_whose_search_was_refined_in_PBE0-D3(BJ)_in_dft": ["Al(NH2)3", "Al(NH2)2", "NH2"]}, "checks_against_measurements": ["On 58 measured vertical ionisation energies of main-group molecules (all closed-shell, and mostly halides, hydrides and organics), ωB97M-V is off by a mean of 0.14 eV (1.3%), which passes the limit of 3% that was set beforehand, as do its trends. Its mean signed error is -0.7%, and its largest is 0.64 eV. Its differences between related molecules are 8% off, and 123 of the 123 that are clearly not zero have the right sign. The other methods' mean errors are PBE0-D3(BJ) 2.6% on 58, r²SCAN-D4 3.9% on 58, B2GP-PLYP-D3(BJ) 1.5% on 58, CCSD(T) 0.8% on 57.", "On 34 measured adiabatic ionisation energies of main-group molecules (mostly small hydrides, halides and alkyls, and none of Ga, In, Sn or Zn), ωB97M-V is off by a mean of 0.16 eV (1.6%), which passes the limit of 3% that was set beforehand, as do its trends. It had no case like this one, so this counts as unchecked.", "On 16 measured thresholds of dissociative ionisation (of halomethanes, three hydrides and three carbonyls), ωB97M-V is off by a mean of 0.25 eV (2.1%), which passes the limit of 3% that was set beforehand, as do its trends. It had no case like this one, so this counts as unchecked.", "Vertical affinities and the other thresholds have no check of their own."], "check_of_the_search": "120 of these molecules, of up to 25 atoms, were drawn at random and calculated again from other starts, with twice the search. Of 63 main-group ones, 59 kept their ionisation energies and adiabatic affinity within 0.05 eV (about 0.5% of an ionisation energy), and in 1 a value changed by over 0.2 eV or only one search found the ion. Of 57 with a transition metal, 54 kept their ionisation energies and adiabatic affinity within 0.05 eV (about 0.5% of an ionisation energy), and in none a value changed by over 0.2 eV or only one search found the ion.", "check_in_a_second_code": "Psi4 1.11 repeated ωB97M-V's single points for 56 small molecules drawn at random, from its own first guess and with no search for the electronic state. Of 99 adiabatic ionisation energies and affinities, 88 agree within 0.02 eV (about 0.2% of an ionisation energy, or 1% of an affinity), and 9 differ by over 0.1 eV. In 8 of those Psi4's total energies are the higher, as they would be if it stopped in a higher state. The median difference is 0.3 meV. ", "ionisation": {"vertical_ionisation_energy": {"eV": {"ωB97M-V": 9.28, "PBE0-D3(BJ)": 8.83, "r²SCAN-D4": 8.52, "B2GP-PLYP-D3(BJ)": 9.21, "CCSD(T)": 9.42}, "agreement": "They agree on its sign, and span 0.90 eV (10% of ωB97M-V's).", "of_which_eV": {"spin–orbit": 0.0}}, "adiabatic_ionisation_energy": {"eV": {"ωB97M-V": 8.99, "PBE0-D3(BJ)": 8.76, "r²SCAN-D4": 8.56, "B2GP-PLYP-D3(BJ)": 8.96, "CCSD(T)": 9.04}, "agreement": "They agree on its sign, and span 0.48 eV (5% of ωB97M-V's).", "of_which_eV": {"zero-point": 0.0, "spin–orbit": 0.0}}, "the_ion's_relaxation_from_the_neutral's_structure_in_ωB97M-V_eV": -0.29, "the_orbital_that_is_emptied_in_ωB97M-V": {"percent_on": {"N 2p": 99}, "rms_radius_Å": 1.9, "without_that_electron_it_is_a": "doublet"}}, "attachment": {"notes": ["At the neutral's structure, Al(NH2)3⁻ isn't bound in these calculations, so no vertical affinity is given.", "No form of Al(NH2)3⁻ was found that holds its electron and lies less than 1 eV above Al(NH2)3, in ωB97X-D3(BJ) and without zero-point energy."]}, "breaking": {"a_threshold_is": "The least energy that an electron has to bring, for two parts at rest in their lowest forms. An ion can appear later than that, since no barrier or rate of breaking is calculated, and attachment happens only at the molecule's resonances, which aren't calculated either. A negative threshold means that the step gives out energy. To break a bond into neutrals or an ion pair, an electron usually has to excite the molecule first, which can take several eV more than the energy given. Only the breaks that are listed were calculated, and another, such as one within a ligand or the loss of H2 or HX, may need less.", "breaks": [{"parts": [{"species": "Al(NH2)2", "name": "diamidoaluminium", "spins": {"Al(NH2)2": "doublet", "Al(NH2)2⁺": "singlet", "Al(NH2)2⁻": "singlet"}, "in_ωB97M-V_eV": {"adiabatic ionisation energy": 6.47, "adiabatic electron affinity": 1.12}}, {"species": "NH2", "name": "amino radical", "spins": {"NH2": "doublet", "NH2⁺": "triplet", "NH2⁻": "singlet"}, "in_ωB97M-V_eV": {"adiabatic ionisation energy": 11.11, "adiabatic electron affinity": 0.67}}], "thresholds": [{"bond dissociation energy at 0 K": "Al(NH2)3 → Al(NH2)2 + NH2", "eV": {"ωB97M-V": 4.7, "PBE0-D3(BJ)": 4.38, "r²SCAN-D4": 4.32, "B2GP-PLYP-D3(BJ)": 4.55, "CCSD(T)": 4.6}, "agreement": "They agree on its sign, and span 0.38 eV (8% of ωB97M-V's).", "of_which_eV": {"zero-point": -0.19, "spin–orbit": 0.0}}, {"dissociative ionisation": "e⁻ + Al(NH2)3 → Al(NH2)2⁺ + NH2 + 2 e⁻", "eV": {"ωB97M-V": 11.17, "PBE0-D3(BJ)": 11.09, "r²SCAN-D4": 11.09, "B2GP-PLYP-D3(BJ)": 11.16, "CCSD(T)": 11.25}, "agreement": "They agree on its sign, and span 0.16 eV (1% of ωB97M-V's).", "of_which_eV": {"zero-point": -0.16, "spin–orbit": 0.0}, "dissociation_energy_of_Al(NH2)3⁺_into_these_in_ωB97M-V_eV": 2.18}, {"dissociative ionisation": "e⁻ + Al(NH2)3 → Al(NH2)2 + NH2⁺ + 2 e⁻", "eV": {"ωB97M-V": 15.81, "PBE0-D3(BJ)": 15.47, "r²SCAN-D4": 15.41, "B2GP-PLYP-D3(BJ)": 15.63, "CCSD(T)": 15.73}, "agreement": "They agree on its sign, and span 0.40 eV (3% of ωB97M-V's).", "of_which_eV": {"zero-point": -0.25, "spin–orbit": 0.0}, "dissociation_energy_of_Al(NH2)3⁺_into_these_in_ωB97M-V_eV": 6.82}, {"dissociative attachment": "e⁻ + Al(NH2)3 → Al(NH2)2⁻ + NH2", "eV": {"ωB97M-V": 3.58, "PBE0-D3(BJ)": 3.44, "r²SCAN-D4": 3.45, "B2GP-PLYP-D3(BJ)": 3.6, "CCSD(T)": 3.51}, "agreement": "They agree on its sign, and span 0.16 eV (4% of ωB97M-V's).", "of_which_eV": {"zero-point": -0.24, "spin–orbit": 0.0}}, {"dissociative attachment": "e⁻ + Al(NH2)3 → Al(NH2)2 + NH2⁻", "eV": {"ωB97M-V": 4.03, "PBE0-D3(BJ)": 3.84, "r²SCAN-D4": 3.79, "B2GP-PLYP-D3(BJ)": 3.9, "CCSD(T)": 3.88}, "agreement": "They agree on its sign, and span 0.24 eV (6% of ωB97M-V's).", "of_which_eV": {"zero-point": -0.2, "spin–orbit": 0.0}}, {"ion pair": "e⁻ + Al(NH2)3 → Al(NH2)2⁺ + NH2⁻ + e⁻", "eV": {"ωB97M-V": 10.5, "PBE0-D3(BJ)": 10.55, "r²SCAN-D4": 10.56, "B2GP-PLYP-D3(BJ)": 10.51, "CCSD(T)": 10.53}, "agreement": "They agree on its sign, and span 0.06 eV (1% of ωB97M-V's).", "of_which_eV": {"zero-point": -0.17, "spin–orbit": 0.0}}]}], "notes": ["In ωB97M-V the lowest dissociative ionisation here is e⁻ + Al(NH2)3 → Al(NH2)2⁺ + NH2 + 2 e⁻, at 11.17 eV. It's the lowest in the other methods too.", "In ωB97M-V the lowest dissociative attachment here is e⁻ + Al(NH2)3 → Al(NH2)2⁻ + NH2, at 3.58 eV. It's the lowest in the other methods too."]}, "structures": [{"species": "Al(NH2)3", "spin": "singlet", "in_ωB97X-D3(BJ)": {"parts": [{"part": "Al", "count": 1, "Hirshfeld_charge_e": 0.6}, {"part": "NH2", "count": 3, "distances_Å": {"Al–N": 1.775}, "Hirshfeld_charge_e": -0.2}], "angles_degrees": {"N–Al–N": [120]}, "zero_point_energy_eV": 2.074, "atoms_Å": "Al 0.000 0.000 0.000; N 1.073 0.499 -1.324; H 2.071 0.612 -1.248; H 0.774 0.709 -2.262; N -1.757 -0.050 -0.253; H -2.229 0.242 -1.093; H -2.428 -0.377 0.423; N 0.684 -0.446 1.577; H 0.146 -0.681 2.395; H 1.667 -0.501 1.785"}}, {"species": "Al(NH2)3⁺", "spin": "doublet", "⟨S²⟩_in_ωB97M-V": 0.76, "starts_relaxed": {"by the learned potential": 28, "by DFT": 3}, "in_ωB97X-D3(BJ)": {"parts": [{"part": "Al", "count": 1, "Hirshfeld_charge_e": 0.75, "Hirshfeld_spin": 0.03}, {"part": "NH2", "count": 2, "distances_Å": {"Al–N": 1.738}, "Hirshfeld_charge_e": -0.08, "Hirshfeld_spin": 0.05}, {"part": "NH2", "count": 1, "distances_Å": {"Al–N": 1.94}, "Hirshfeld_charge_e": 0.4, "Hirshfeld_spin": 0.89}], "angles_degrees": {"N–Al–N": [109, 142]}, "zero_point_energy_eV": 2.071, "atoms_Å": "Al 0.000 0.000 0.000; N 0.760 0.526 -1.472; H 1.756 0.633 -1.601; H 0.285 0.772 -2.328; N -1.920 -0.064 -0.274; H -2.397 0.171 -1.147; H -2.606 -0.335 0.435; N 0.353 -0.485 1.631; H -0.324 -0.770 2.323; H 1.278 -0.523 2.035"}}], "run_times": ["ωB97X-D3(BJ) relaxations of a neutral species, with its vibrations, and its single points in four functionals and with spin–orbit coupling, and its ions at that structure, its Hartree–Fock orbitals and its dipole in small fields, in PySCF, 3 runs (3 to 10 atoms): 36 to 292 s each on 4 vCPUs (AMD EPYC, Intel Xeon).", "CCSD(T) in a quadruple-zeta basis, in PySCF, 2 runs (10 atoms): 157 to 179 s each on 8 vCPUs (AMD EPYC).", "search over the ions' shapes, conformers and spins, with the learned potential OrbMol-v2, 3 runs (3 to 10 atoms): 16 to 46 s each on 4 vCPUs (AMD EPYC).", "ωB97X-D3(BJ) relaxations of a cation, with its vibrations, and its single points in four functionals and with spin–orbit coupling, in PySCF, 3 runs (3 to 10 atoms): 22 to 444 s each on 4 vCPUs (AMD EPYC).", "ωB97X-D3(BJ) relaxations of an anion, in PySCF (10 atoms): 233 s on 4 vCPUs (Intel Xeon).", "CCSD(T) in a quadruple-zeta basis, in PySCF, 6 runs (3 to 7 atoms): 9 to 95 s each on 4 vCPUs (AMD EPYC).", "ωB97X-D3(BJ) relaxations of an anion, with its vibrations, and its single points in four functionals and with spin–orbit coupling, in PySCF, 2 runs (3 to 7 atoms): 26 to 221 s each on 4 vCPUs (AMD EPYC)."]}